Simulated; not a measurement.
{"formula": "LaFeO3", "space_group": "Pnma", "property": "a calculation that gave no result", "of": "relaxed structure and ground state", "method": {"name": "MS2", "program": "VASP 6.6.1", "in_general": "The crystal is relaxed with density functional theory in VASP, a plane-wave PAW code, using MS2, a meta-GGA functional, with spin. DFT starts from a learned potential's guess (PET-MAD or PET-OMat) where that lies near the starting structure, and from the starting structure too where the guess goes far. A few collinear magnetic orders are tried wherever a moment survives, and the relaxation keeps the starting symmetry unless such an order lowers it. All this is at 0 K, for perfectly ordered crystals, without zero-point energy, spin–orbit coupling, a Hubbard U or long-range dispersion forces. VASP gives the energies, forces and stresses, and our own optimiser moves the atoms and the cell, with the stress corrected for the finite cutoff. In our tests, runs on one structure settled in states up to 0.17 eV per atom apart, and volumes were up to 8% too small."}, "notes": ["Its times may leave out other runs that it had begun."], "structure": {"relaxed_in": null, "starting_structure": "a measured one from the Crystallography Open Database", "before_relaxation": {"space_group": "Pnma", "cell": {"a": 5.565, "b": 7.852, "c": 5.555}, "sites": [["La", "4c", 0.0289, 0.25, 0.4933], ["Fe", "4a", 0, 0, 0], ["O", "4c", 0.486, 0.25, 0.5741], ["O", "8d", 0.2173, 0.5394, 0.7182]]}}, "notes_on_the_results": {"notes": ["It was stopped before it finished."]}, "run_times": {"this_calculation": ["VASP, MS2 single point (20 atoms, 24 k-points, spin-polarised, light settings): 2.0 h on 4 vCPUs (AMD EPYC).", "The learned potential PET-OMat, finite-difference Hessian to precondition DFT's relaxation (20 atoms): 13 s on 4 vCPUs (AMD EPYC).", "VASP, MS2 relaxation, unfinished (20 atoms, 90 k-points, spin-polarised): 6.0 h on 16 vCPUs (AMD EPYC).", "Together these used 104 vCPU-hours."]}}